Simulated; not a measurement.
{"formula": "SrClF", "space_group": "P4/nmm", "property": "point defect", "of": {"defect": "interstitial H"}, "method": {"name": "DD-RSH-CAM supercell at one k-point, with the atoms held where r²SCAN left them after a search in PBEsol, and corrected for its size", "program": "VASP 6.6.1, with our DFT code for the band gap and the permittivities, and pydefect 0.10.1 for the correction", "known_error": "Hydrogen's levels were 0.13 eV from measured ones on average in eight semiconductors, though in wide gaps it came out deep where a shallow state is also seen."}, "notes": ["Charges from +1 to −1 were calculated, in a supercell of 48 atoms whose images lie 10.8 Å apart. There, at one mean-value k-point, away from Γ, VASP relaxed eleven defect structures with PBEsol, and then, with r²SCAN, the best at each charge that the defect held. A relaxation stops, often at its first step in the second functional, once it is predicted to gain under 4 meV more in the first or 8 meV in the second, and that gain is counted. One that runs out of steps may have up to 50 meV left. The size correction (after Kumagai and Oba) uses a static permittivity of 8.1.", "Only its likeliest places were calculated, so a lower one may have been missed. Only the nearest neighbours are listed, so longer bonds may be left out.", "In our tests on seven alkali halides, DD-RSH-CAM's gap was within 0.45 eV of the measured one in five, and 0.8 and 1.3 eV too wide in the two fluorides. So this gap may be too wide, and levels may lie nearer one edge or both than is given.", "The remaining notes are on the crystal's structure and ground state.", "The gap of a halide in r²SCAN is typically 25 to 35% too narrow, by our tests."], "caution": "Some of these results are doubtful; see the notes after them.", "structure": {"origin_choice": 2, "cell": {"a": 4.124, "c": 6.98}, "sites": [["Sr", "2c", 0.25, 0.25, 0.2002], ["Cl", "2c", 0.25, 0.25, 0.6453], ["F", "2a", 0.75, 0.25, 0]], "relaxed_in": "r²SCAN", "starting_structure": "a measured one from the Crystallography Open Database"}, "values": {"host_band_gap_eV": 9.41, "stable_charges": [1, -1], "transition_levels": [{"charges": "+1/-1", "above_valence_band_eV": 5.91, "below_conduction_band_eV": 3.5}]}, "ground_state": {"method": "r²SCAN", "program": "our DFT code", "energy_above_hull_meV_per_atom": 0, "magnetic_order": "none"}, "notes_on_the_results": {"notes": ["VASP then ran DD-RSH-CAM on three of the defect's structures and on the perfect cell, with the atoms held. Those are the states that were stable in r²SCAN or might become so, and the hybrid hasn't tested any other charge. The valence-band top is the perfect cell's highest level, moved by r²SCAN's step from its k-point to the true top, and the gap of 9.4 eV is DD-RSH-CAM's by our DFT code. DD-RSH-CAM's share of exact exchange falls from 100% at short range to 36% at long range, which is the inverse of the crystal's electronic permittivity, and is half way between at 0.3 Å.", "As the Fermi level rises through the gap, the defect's charge goes from +1 to −1. (+1/−1) lies 5.91 eV above the valence-band top and 3.50 eV below the conduction-band bottom. It takes more than one electron at once (negative U), and there the charge 0 lies 0.15 eV higher.", "Counting from the valence-band top, the study from r²SCAN's energies, in HSE06's gap of 7.4 eV, has (+1/0) at 4.49 eV; (0/−1) at 4.52 eV. That puts (+1/0) 2.87 eV and (0/−1) 2.85 eV below HSE06's conduction-band bottom.", "At a charge of +1, it has 2 F at 1.14 Å. At a charge of −1, it has 2 Sr at 2.28 Å and 2 Cl at 2.55 Å.", "At a charge of +1, DD-RSH-CAM leaves a force of 0.9 eV/Å, net of any in the perfect cell, on an atom, so that state might gain up to some tenths of an eV by relaxing."]}, "run_times": {"this_property": ["Our DFT code, r²SCAN DFPT permittivity and Born charges with their ground state (6 atoms, 72 k-points, further k-points of its own for the field's response): 10 s on 4 vCPUs (AMD EPYC).", "Our DFT code, RPA@r²SCAN dielectric matrix at one q-point with its ground state (6 atoms, 4 k-points, 1,065 empty bands, 150 eV screening cutoff): 6 s on 16 vCPUs (AMD EPYC).", "Our DFT code, DD-RSH-CAM single point (6 atoms, 75 k-points): 10 s on 16 vCPUs (Intel Xeon).", "Our DFT code, r²SCAN single point (6 atoms, 72 k-points): 8 s on 4 vCPUs (Intel Xeon).", "Our DFT code, HSE06 single point (6 atoms, 75 k-points): 8 s on 16 vCPUs (Intel Xeon).", "Our DFT code, r²SCAN single point with band energies (6 atoms, 245 k-points, bands at 4 k-points): 9 s on 4 vCPUs (Intel Xeon).", "Our DFT code, r²SCAN DFPT Γ-point phonons, permittivity and Born charges with their ground state (6 atoms, 72 k-points, further k-points of its own for the field's response): 15 s on 4 vCPUs (AMD EPYC).", "pydefect, finite-size charge corrections, 13 runs: 2 to 4 s each on 4 vCPUs (AMD EPYC), summing to 30 s.", "Its runs, timed or not, include those on the perfect crystal, and the semilocal search for the defect's structures."]}}